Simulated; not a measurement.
{"formula": "La2Pd2Ga", "space_group": "P4/mbm", "property": "optical response and colour of a metal", "method": {"name": "r²SCAN", "program": "dft", "known_error": "In our tests on 21 metals, its reflectance near 633 nm missed the measured one by 4 percentage points in the median, but by 19 to 28 in copper, TiN and AuAl₂, and in an earlier test by 38 in VN."}, "notes": ["The spectrum is that of independent particles, without local fields or spin–orbit coupling. The free electrons' damping isn't calculated, but taken as 0.1 eV. The transitions between bands are smeared by 0.1 eV, and their lifetimes, which would smooth peaks and dips, are left out.", "A reflectance is a flat surface's at normal incidence, and the colour is that of its mirror reflection in daylight. They and ε are means over polarisations. The film is free-standing and has that mean ε, and the sunlight is AM1.5G. The sphere is far smaller than the wavelength, and a value for a range is a mean over photon energy.", "r²SCAN misplaces the f levels of La, so the transitions from or to them are unreliable.", "The lowest plasmon is taken as the first energy at which ε₁ rises through zero with an ε₂ under 2, or under 5 if that zero is sharp. The strongest peak of energy loss can lie far higher. Over 8 eV ε₁ often grazes zero, so the plasmon can be many eV wide, and another zero could have counted. Its energy hasn't been tested against measurement."], "values": {"unscreened_plasma_energy_of_free_electrons_eV": 3.59, "least_unscreened_plasma_energy_over_polarisations_eV": 3.45, "polarisation_of_plasmon_and_onset": "along c", "lowest_plasmon_eV": 11.25, "interband_onset_eV": null, "reflectance_percent": {"450 nm": 45, "550 nm": 49, "633 nm": 54, "650 nm": 55}, "permittivity_at_633_nm": {"ε1": -3.0, "ε2": 14}, "interband_ε2": {"0.5 eV": 72, "0.75 eV": 57, "1 eV": 30, "1.25 eV": 25, "1.5 eV": 20, "2 eV": 14, "3 eV": 11, "5 eV": 7.1}, "plasmonic_quality_−ε1/ε2_at_633_nm": 0.21, "colour_CIELAB": {"L*": 75, "a*": 3, "b*": 4, "C*": 5}, "sunlight_absorbed_by_an_opaque_piece_percent": 42, "daylight_through_a_10_nm_film_percent": 33, "width_of_hyperbolic_range_eV": 0.0, "absorption_of_a_small_sphere_in_water_um2_per_um3": {"400 to 700 nm": 19, "700 to 1350 nm": 6.3}, "mean_interband_ε2_from_800_to_2500_nm": 38}, "structure": {"cell": {"a": 7.73, "c": 3.97}, "sites": [["La", "4g", 0.1811, 0.6811, 0], ["Pd", "4h", 0.372, 0.872, 0.5], ["Ga", "2b", 0, 0, 0.5]], "relaxed_in": "r²SCAN", "starting_structure": "a calculated one from the Alexandria database"}, "ground_state": {"method": "r²SCAN", "program": "dft", "energy_above_hull_meV_per_atom": 44, "magnetic_order": "none"}, "notes_on_the_results": {"notes": ["The free electrons' plasma energy is 3.59 eV (3.5 across c and 3.9 along c). The plasmon is given for light polarised along c, where the crystal conducts best. That polarisation's ε₁ first rises through zero at 1.71 eV, but with an ε₂ of 15 that is too damped to count as a plasmon. The lowest zero that is sharp, or has little loss, is the plasmon at 11.25 eV.", "For light polarised along c, the ε₂ of the transitions between bands is already over 1 at 0.3 eV, the lowest energy that is looked at, so no onset is given. A clear window, in which it stays under 1 just above the plasmon, is looked for only where the plasmon lies under 5 eV.", "At 633 nm, by axis, ε is −5.7 + 14i across c and 2.5 + 15i along c. Depending on the polarisation, it reflects 58% across c and 47% along c, a contrast of 11 points.", "The absorption of a small sphere of it in water has no strong, clear peak between 0.5 and 5 eV, but rises to 74 μm² per μm³ by 5 eV. The sphere's plasmon needs ε₁ near −3.5 and a small ε₂.", "From 1.72 eV to 2.55 eV, ε₁ is negative for one polarisation and positive for another, and that is the widest of several such stretches. But to count as hyperbolic it has to be larger in size than ε₂ in both, and no such range is 0.05 eV wide. Within that stretch it comes nearest at 1.96 eV, where ε is −5.7 + 14i across c and 2.5 + 15i along c.", "The remaining notes are on the crystal's structure and ground state.", "Another structure of this formula, one from Alexandria in space group Immm, lies 19 meV per atom below the crystal."]}, "run_times": {"this_property": ["r²SCAN single point with independent-particle optics (10 atoms, 252 k-points, 63-point k-mesh for the optics, 209 bands, k·p interpolation between the k-points): 3.3 min on 4 vCPUs (Intel Xeon)."]}}